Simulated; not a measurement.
{"kind": "the pinning of a ferroelectric domain wall by a point defect", "material": "AlN", "phase": "wurtzite (P6₃mc), whose non-polar parent has flat hexagonal layers. That phase is assumed, and needn't be the stable one, nor switch in practice", "condition": "on its own relaxed lattice", "wall": "180° wall on (10-10), the zigzag inversion boundary IDB*", "defect": "Si in place of Al paired with C in place of N, neutral", "site": "at (0.333, 0.667, 0) and (0.333, 0.667, −0.5) of the non-polar parent's cell", "method": "Plane-wave PAW DFT at 0 K, with no applied field and no zero-point energy, in our DFT code, whose builds are named with the runs below. The main method is r²SCAN+rVV10, on whose forces the structures were relaxed. The periodic cell has 216 sites and two walls, and is 24 Å long. Its vectors are held at the clean cell's, midway through a step. The defect repeats every 9.3 Å along the wall, one to 93 Å², and every energy is for that area. One wall was put at 4 places, 2.7 Å apart. At each, the defect began on its own site, wherever the switching had carried that, and its diffusion wasn't searched. Deep in a domain the defect lies 7.2 Å or more from either wall. Each time DFT relaxed it, the learned potential PET-MAD then relaxed 11 shaken copies, and DFT tried the lowest other forms that it found, and those from the wall's other places, if any. A wall's stated distance leaves out any slide or lean of under a fifth of a step. At its lowest place, the host's moves and any empty site count from a clean cell whose wall lies only about there, which can shift them by 0.1 Å or more. A climbing elastic band joins each place to the next. It began on the clean wall's path, and on another too where PET-MAD found a lower one from other orders of the moving rows. The wall was held flat, so that all the rows of atoms in one plane reverse together, and PET-MAD proposed the band's steps. A wall that moves row by row meets lower barriers. The values in r²SCAN, PBEsol, LDA and HSE06 are single points on the main method's structures, stretched to each one's own lattice, which tend to agree better than separate relaxations would. Our DFT code's energies are on a shifted 2×2×1 k-mesh, at a cutoff of 540 eV (510 in HSE06). Its search for lower electronic states was on for each of those points, which were closed shells, without spin.", "numerical_checks": "For 55 cases in AlN, GaN and ZnO, a cell of 1.5 or 2 times the area, with longer columns, changed 54 bindings by 0.012 eV on average (7% of their mean size, and 0.15 eV at most, though some under 0.04 eV rose by half or more), and one by 0.22 eV, or 46% (GaN's N vacancy with a charge of +3, which took another form in the wider cell). But the barrier through the defect, less the clean wall's, fell in 46 of the 47 that have one, on average by about 100% of its mean size, and in nine enough to change its sign. For three defects in PbTiO₃, at 2.25 times the area, those two changes were 27% and 87%. For six at HfO₂'s Pbca wall, at twice the area, they were 7% and 104%, and for a charged vacancy the second changed sign. At another of HfO₂'s (010) walls three bindings fell by 8 to 38%, most for a charged vacancy that had held the wall partway through a step. So barriers, and such bindings, hold only for the cell that is named. Other walls of fluorites, and the niobates, hadn't been compared so. In 16 cases VASP's bindings on the same structures differed by 4% on average. Three times as many shaken copies changed none of 15 defects in AlN, HfO₂ and PbTiO₃ by over 1 meV, but shakes can miss a lower form altogether. Only fluorites can have had such starts, and the method says if they did. ", "series": ["The 180° wall on (10-10), the zigzag inversion boundary IDB*, in AlN, on its own relaxed lattice, with a defect at (0.333, 0.667, 0) and (0.333, 0.667, −0.5) of the non-polar parent's cell, in a supercell of 216 sites, changing the defect"], "lab_check": "No measured barrier or binding energy was found, nor any directly measured wall energy, so those are unchecked. The main method met five of six marks on walls' structure and gap, which were set beforehand. At GaN's (10-10) wall one domain's Ga layers lie 7.5 pm along c from the other's N layers, against a measured 8 ± 1 (7% less), and the wall expands by 4.7 pm, against 0 ± 4, which is the miss (1.7% of the planes' spacing; Labat et al., doi:10.1021/acsnano.5b03857). That plane is lower than (11-20), as is seen. The gap there is unchanged within 0.4%, where luminescence suggests a fall of 0.55% (arXiv:1607.04036). That met its mark only barely, so small changes of a gap shouldn't be trusted. In GaN with 31% Sc, the steps between facing columns are 2% larger for the metals, and 15% smaller for N, than those imaged in a film that its authors modelled at that share (arXiv:2312.08645).", "frame": "The wall lies in the xy plane, with the domain A above it and B below, and a step moves it upwards, so that B grows. From the non-polar parent, A's cations are shifted against its anions towards +x, and B's towards −x, and at a 90° wall both towards +z as well. A row is a line of atoms along x.", "meanings": "The binding energy is how far the lowest of the wall's places lies below the defect deep in the domain that it prefers. It's about zero or negative for a defect that repels the wall. The highest climb is the largest rise from any place to a later one as the wall passes, where steps beyond those calculated are taken to have the clean barrier.", "binding_energy_eV": {"r²SCAN+rVV10": 0.128, "r²SCAN": 0.128, "PBEsol": 0.117, "LDA": 0.122, "HSE06": 0.125}, "energy_deep_in_B_less_that_deep_in_A_eV": {"r²SCAN+rVV10": -0.757, "r²SCAN": -0.757, "PBEsol": -0.702, "LDA": -0.715, "HSE06": -0.742}, "clean_wall's_barrier_eV": {"r²SCAN+rVV10": 3.109, "r²SCAN": 3.11, "PBEsol": 2.868, "LDA": 2.976, "HSE06": 3.071}, "barrier_of_the_step_through_the_defect_upwards_and_downwards_eV": {"r²SCAN+rVV10": [2.351, 3.408], "r²SCAN": [2.353, 3.412], "PBEsol": [2.19, 3.169], "LDA": [2.271, 3.27], "HSE06": [2.342, 3.385]}, "highest_climb_to_pass_the_defect_upwards_and_downwards_eV": {"r²SCAN+rVV10": [3.304, 3.994], "r²SCAN": [3.305, 3.995], "PBEsol": [3.049, 3.687], "LDA": [3.162, 3.813], "HSE06": [3.263, 3.938]}, "agreement": "The methods agree on the sign of the defect's binding energy to the wall, and span 9% of the largest value. The methods agree on the sign of the barrier of the step through the defect, as the mean of its two directions, less the clean wall's, and span 18% of the largest value. The methods agree on the sign of the highest climb to pass the defect, in the harder direction, less the clean wall's barrier, and span 7% of the largest value.", "as_the_wall_passes": {"states": ["defect deep in A", "wall 3.6 Å below the pair's middle", "top of band 1", "wall 0.9 Å below the pair's middle", "top of band 2", "wall 1.8 Å above the pair's middle", "top of band 3", "wall 4.5 Å above the pair's middle", "defect deep in B"], "energies_eV": {"r²SCAN+rVV10": [0.0, 0.062, 3.049, 0.172, 2.523, -0.885, 2.419, -0.783, -0.757], "r²SCAN": [0.0, 0.063, 3.054, 0.174, 2.527, -0.885, 2.42, -0.784, -0.757], "PBEsol": [0.0, 0.055, 2.807, 0.16, 2.35, -0.819, 2.23, -0.725, -0.702], "LDA": [0.0, 0.057, 2.911, 0.162, 2.433, -0.837, 2.326, -0.739, -0.715], "HSE06": [0.0, 0.06, 3.015, 0.176, 2.518, -0.867, 2.396, -0.767, -0.742]}}, "in_r²SCAN+rVV10": {"clean_wall_energy_mJ_per_m2": 257, "single_domain": {"lattice_Å": {"a": 3.104, "c": 4.973}, "change_of_polarisation_as_the_wall_passes_by_Berry_phases_µC_per_cm2": 269.7}, "deep_in_A": {"Si in place of Al": {"distances_to_the_nearest_counter_ions_Å": [1.78, 1.78, 1.78, 1.8, 3.05], "Bader_charge": 3.15}, "C in place of N": {"distances_to_the_nearest_counter_ions_Å": [1.87, 1.87, 1.87, 1.89, 3.05], "Bader_charge": -3.09}, "from_the_first_part_to_the_second_Å": [-3.05, 0.0, 0.0], "furthest_move_of_a_host_atom": "N, by 0.13 Å"}, "deep_in_B": {"Si in place of Al": {"distances_to_the_nearest_counter_ions_Å": [1.79, 1.81, 1.81, 1.81, 3.15], "Bader_charge": 3.08}, "C in place of N": {"distances_to_the_nearest_counter_ions_Å": [1.79, 1.92, 1.92, 1.92, 3.11], "Bader_charge": -3.05}, "from_the_first_part_to_the_second_Å": [-1.79, 0.0, 0.0], "furthest_move_of_a_host_atom": "N, by 0.10 Å"}, "at_the_lowest_of_the_wall's_places": {"Si in place of Al": {"distances_to_the_nearest_counter_ions_Å": [1.78, 1.79, 1.79, 1.82, 3.15], "Bader_charge": 3.1}, "C in place of N": {"distances_to_the_nearest_counter_ions_Å": [1.78, 1.91, 1.91, 1.93, 3.12], "Bader_charge": -3.06}, "from_the_first_part_to_the_second_Å": [-1.78, 0.0, 0.0], "furthest_move_of_a_host_atom": "N, by 0.10 Å"}}, "from_the_last_filled_level_to_the_first_empty_one_on_the_k-mesh_deep_in_A_deep_in_B_and_at_the_lowest_place_eV": {"r²SCAN+rVV10": [4.68, 4.98, 5.05], "HSE06": [5.38, 5.7, 5.77], "with_the_walls_and_no_defect": {"r²SCAN+rVV10": 5.5, "HSE06": 6.26}}, "structure_in_r²SCAN+rVV10": {"about": "The atoms within 3.9 Å of the first-named part of the defect at the lowest of the wall's places, in Å from it.", "atoms": ["Si 0.000 0.000 0.000", "C -1.784 0.000 -0.001", "N 0.635 1.471 0.808", "N 0.635 -1.471 0.808", "N 0.628 0.000 -1.704", "Al -2.448 -1.560 0.873", "Al -2.448 1.561 0.873", "Al -2.456 0.000 -1.808", "Al 0.020 -1.554 -2.675", "Al 0.020 1.554 -2.675", "Al 0.021 -3.096 -0.005", "Al 0.021 3.096 -0.005", "Al 2.545 0.000 -1.787", "Al 2.574 -1.539 0.853", "Al 2.574 1.539 0.853", "N 3.154 0.000 -0.011", "Al 0.702 -1.537 2.728", "Al 0.702 1.538 2.727", "N 0.112 0.001 3.600", "N -1.857 -3.121 0.004", "N -1.857 3.122 0.004", "N 0.617 -3.103 -1.794", "N 0.617 3.103 -1.794", "N -1.867 -1.559 -2.716", "N -1.867 1.560 -2.716"]}, "run_times": ["r²SCAN+rVV10 relaxation of the unit cell in our DFT code, with starts or steps proposed by the learned potential PET-MAD, and its Berry phases (4 atoms): 26 s on 8 vCPUs (AMD EPYC).", "r²SCAN+rVV10 relaxations and elastic bands of a clean wall in our DFT code, with starts or steps proposed by the learned potential PET-MAD (36 atoms): 259 s on 8 vCPUs (AMD EPYC).", "r²SCAN+rVV10 single points in our DFT code, with a search for lower electronic states, 2 runs (36 to 216 atoms): 39 to 346 s each on 8 vCPUs (AMD EPYC).", "r²SCAN+rVV10 relaxations and elastic bands of the clean wall in the defect's cell, in our DFT code, with starts or steps proposed by the learned potential PET-MAD (216 atoms): 1,138 s on 16 vCPUs (AMD EPYC).", "r²SCAN+rVV10 relaxations of the defect with the wall at one place, in our DFT code, with starts or steps proposed by the learned potential PET-MAD, 6 runs (216 atoms): 150 to 264 s each on 16 vCPUs (AMD EPYC).", "r²SCAN+rVV10 relaxations in our DFT code, where the defect's forms at the wall's places differed, from each other's: 5 s on 16 vCPUs (AMD EPYC).", "r²SCAN+rVV10 elastic bands of one step of the wall, in our DFT code, with starts or steps proposed by the learned potential PET-MAD, 3 runs (216 atoms): 900 to 1,687 s each on 16 vCPUs (AMD EPYC).", "r²SCAN relaxation of the unit cell in our DFT code, with starts or steps proposed by the learned potential PET-MAD, and its Berry phases (4 atoms): 22 s on 8 vCPUs (AMD EPYC).", "r²SCAN single points in our DFT code, with a search for lower electronic states (216 atoms): 166 s on 8 vCPUs (AMD EPYC).", "PBEsol relaxation of the unit cell in our DFT code, with starts or steps proposed by the learned potential PET-MAD, and its Berry phases (4 atoms): 20 s on 8 vCPUs (AMD EPYC).", "PBEsol single points in our DFT code, with a search for lower electronic states (216 atoms): 149 s on 8 vCPUs (AMD EPYC).", "LDA relaxation of the unit cell in our DFT code, with starts or steps proposed by the learned potential PET-MAD, and its Berry phases (4 atoms): 17 s on 8 vCPUs (AMD EPYC).", "LDA single points in our DFT code, with a search for lower electronic states (216 atoms): 111 s on 8 vCPUs (AMD EPYC).", "HSE06 relaxation of the unit cell in our DFT code, with starts or steps proposed by the learned potential PET-MAD (4 atoms): 19 s on 8 vCPUs (AMD EPYC).", "HSE06 single points in our DFT code, with a search for lower electronic states, 2 runs (216 atoms): 57 to 91 s each on one H200.", "r²SCAN+rVV10 single points in our DFT code, with a search for lower electronic states (216 atoms): 434 s on 16 vCPUs (AMD EPYC).", "r²SCAN single points in our DFT code, with a search for lower electronic states (216 atoms): 285 s on 16 vCPUs (AMD EPYC).", "PBEsol single points in our DFT code, with a search for lower electronic states (216 atoms): 138 s on 16 vCPUs (AMD EPYC).", "LDA single points in our DFT code, with a search for lower electronic states (216 atoms): 201 s on 16 vCPUs (AMD EPYC)."]}